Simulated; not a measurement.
{"formula": "Rb2YPaSe4", "space_group": "P2/m", "property": "magnetic ground state among collinear orders", "method": {"name": "r²SCAN+rVV10", "program": "dft", "known_error": "On compounds of Ce, Yb and the actinides in our tests, it told rightly whether a magnet has a net moment or is an antiferromagnet in 29 of 41, and gave moments to 30 of 43 that have no magnetic order. Its competing phases and elements may have used any of our builds. Put on one zero, their energies agreed within 0.13 meV per atom in nine of ten, but about one magnetic run in fifty ended in another state."}, "notes": ["The moments are spins alone, and a site's is that within a sphere whose radius is about 0.4 of its atom's shortest bond.", "The values with spin–orbit coupling rest on a further run, with no atom moved and the spins started along c. All the others leave it out.", "Few compounds of Pa have been made, so a missing competing phase is likelier than usual.", "A partly filled 5f shell has several states in r²SCAN, and a calculation can end in one that is up to 0.1 eV per atom above the lowest, with another gap and another ranking of the magnetic orders.", "The moments on protactinium are the spins alone, without the orbital moment, which opposes the spin and is usually as large or larger. The real moments on protactinium, and their order, may be quite different, or they may vanish.", "The fillings of the 5f orbitals in these states weren't compared, so some of the difference between them may not be a coupling of the spins.", "r²SCAN puts the filled 5f levels of protactinium too high and the empty ones too low, which can close a gap.", "r²SCAN+rVV10 can give a metal moments that are too large, or that the real one lacks, and can choose the wrong order."], "caution": "Some of these results are doubtful; see the notes after them.", "values": {"magnetic_order": "antiferromagnetic", "kind_of_order_is_decided_in_this_method": true, "net_moment_μB_per_formula_unit": 0.0, "site_moments_μB": {"Pa": [1.36, -1.36]}, "with_spin_orbit": {"sizes_of_spin_moments_μB": {"Pa": 1.22}}, "without_it_on_the_same_k_points": {"sizes_of_spin_moments_μB": {"Pa": 1.35}}, "list_of_orders": [{"order": "the ground state's order (spins opposed in none of the Pa–Pa pairs at 4.16 Å, all at 7.36 Å and none at 8.31 Å)", "energy_meV_per_magnetic_atom": -27}, {"order": "spins opposed in none of the Pa–Pa pairs at 4.16 Å, all at 7.36 Å and all at 8.31 Å", "energy_meV_per_magnetic_atom": -25}, {"order": "spins opposed in none of the Pa–Pa pairs at 4.16 Å, none at 7.36 Å and all at 8.31 Å", "energy_meV_per_magnetic_atom": -3.9}, {"order": "parallel spins", "energy_meV_per_magnetic_atom": 0}, {"order": "spins opposed in all of the Pa–Pa pairs at 4.16 Å, all at 7.36 Å and none at 8.31 Å", "energy_meV_per_magnetic_atom": 71}]}, "structure": {"cell": {"a": 7.354, "b": 4.19, "c": 8.3, "beta": 106.8}, "sites": [["Rb", "1a", 0, 0, 0], ["Rb", "1e", 0.5, 0.5, 0], ["Y", "1f", 0, 0.5, 0.5], ["Pa", "1g", 0.5, 0, 0.5], ["Se", "2m", 0.2301, 0, 0.6998], ["Se", "2n", 0.2603, 0.5, 0.2968]], "relaxed_in": "r²SCAN+rVV10", "starting_structure": "a calculated one from the Alexandria database"}, "ground_state": {"method": "r²SCAN+rVV10", "program": "dft", "energy_above_hull_meV_per_atom": 30}, "notes_on_the_results": {"notes": ["By their coarse meshes of k-points, the list's energies can be several meV off.", "Spins are parallel out to 4.19 Å, and opposed in all of the Pa–Pa pairs at 7.35 Å and in none at 8.30 Å. The spins form alternating (100) layers, 7.0 Å apart.", "This is the lowest state found from nine collinear starts. The list's distances and energies, per Pa, are from rougher runs with fewer k-points, on the structure relaxed from parallel spins. With the two compared states relaxed and with the full k-points, this state lies 28 meV per Pa below parallel spins. The list leaves out further states, from +72 up."]}}